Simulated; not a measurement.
{"formula": "RbCo(SO4)2", "space_group": "P-1", "property": "band gap", "method": {"name": "HSE06, without phonons or spin–orbit coupling", "program": "dft", "known_error": "In our tests on 44 magnetic insulators of 3d metals, HSE06 missed the measured gap, mostly an edge of absorption, by 0.7 eV on average, and was usually too wide."}, "notes": ["Whether the gap is direct is judged in the zone of the magnetic cell, which is twice as large as the crystal's primitive cell and folds its bands.", "Excitations within a partly filled d shell can absorb light far below this gap.", "The remaining notes are on the crystal's structure and ground state.", "r²SCAN+U can choose the wrong magnetic order, or give one to a crystal that really has none.", "With a U, an order of the d orbitals can distort a crystal far more than it really does."], "caution": "The crystal's structure or ground state is in some doubt; see the notes after the results.", "structure": {"cell": {"a": 4.791, "b": 4.805, "c": 8.371, "alpha": 89.1, "beta": 89.07, "gamma": 60.75}, "sites": [["Rb", "1a", 0, 0, 0], ["Co", "1b", 0, 0, 0.5], ["S", "2i", 0.3302, 0.3404, 0.2987], ["O", "2i", 0.0587, 0.6466, 0.3542], ["O", "2i", 0.286, 0.07, 0.3622], ["O", "2i", 0.3338, 0.3314, 0.1252], ["O", "2i", 0.3646, 0.6978, 0.6416]], "relaxed_in": "r²SCAN+U (U = 2.3 eV on Co)", "starting_structure": "a calculated one, made by putting other elements into a structure from the Materials Project or the Crystallography Open Database and relaxing it with the learned potential PET-OMat"}, "values": {"band_gap_eV": 2.71, "gap_type": "indirect, but nearly direct", "least_direct_gap_eV": 2.73, "sizes_of_the_largest_moments_within_atomic_spheres_μB": {"Co": 3.14}}, "ground_state": {"method": "r²SCAN+U", "program": "dft", "energy_above_hull_meV_per_atom": 6, "band_gap_eV": 1.42, "magnetic_order": "antiferromagnetic", "kind_of_order_is_decided_in_this_method": false}, "notes_on_the_results": {"notes": ["The remaining notes are on the crystal's structure and ground state.", "The crystal's relaxation began in space group P-3 with 12 atoms in the primitive cell, and didn't keep that symmetry.", "The crystal lies 6 meV per atom above another structure of this formula, one from OQMD in space group C2/m."]}, "run_times": {"this_property": ["HSE06 single point with band energies (24 atoms, 40 k-points, bands at 6 k-points, spin-polarised): 72 s on 16 vCPUs (AMD EPYC)."]}}